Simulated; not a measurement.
{"formula": "CoSbS2", "space_group": "R-3m", "property": "orbital make-up of the electronic states", "method": {"name": "r²SCAN, with Löwdin's projections of the states", "program": "our DFT code", "known_error": "In our tests on 61 crystals, our DFT code and VASP agreed within 0.05 eV on a centre and 1 point on a share nine times in ten, but another choice of orbitals often changes a share by 10 to 60% of itself, and typically moves a centre by 0.1 eV, or by 0.3 for an early metal's d and 0.7 for a metal's p."}, "notes": ["Our DFT code projects the states on free atoms' orbitals, made orthogonal by Löwdin's method, and our own script averages over energy, so counts and shares are approximate.", "A shell's centre is the mean energy of the middle 80% of its filled states, over all its element's atoms, and its marks are the means around their 10% and 90% points. Its count includes its share of the bonds, so a formally empty shell has one too.", "Energies are from the Fermi level, and states are counted down to −12 eV, or −17 for Sb 5s, Sb 5p and S 3p. A shell may have gaps between its marks, so its centre is a mean and needn't be a level. Weight in a distant band can pull a mark far out, and the centre too.", "Densities of states are of both spins, and are converged to about 5%, except beside narrow peaks and in dips. Those at the Fermi level are averaged over about 0.1 eV, so beside a steep edge they take in its tail.", "The rest of the states lies in shells that aren't named, such as most elements' outer s, or in no orbital, as between the atoms. Most metals' empty p shells aren't projected on, so their neighbours' counts and shares take in part of that weight.", "These states are calculated without spin–orbit coupling, which would split Sb 5p."], "values": {"filled_shells": {"Co 3d": {"electrons_per_atom": 7.7, "centre_eV": -2.35, "lower_mark_eV": -4.8, "upper_mark_eV": -1.1}, "Sb 5s": {"electrons_per_atom": 1.9, "centre_eV": -9.0, "lower_mark_eV": -11.9, "upper_mark_eV": -2.9}, "Sb 5p": {"electrons_per_atom": 2.8, "centre_eV": -3.58, "lower_mark_eV": null, "upper_mark_eV": -0.8}, "S 3p": {"electrons_per_atom": 4.5, "centre_eV": -4.31, "lower_mark_eV": -6.9, "upper_mark_eV": -1.4}}, "states_at_the_fermi_level_per_eV_per_atom": 0.16, "mean_states_per_eV_per_atom_in_ranges_from_the_fermi_level": {"−1.5 to 0 eV": 0.64, "−0.3 to 0 eV": 0.16, "0 to 0.3 eV": 0.18, "0 to 1.5 eV": 0.57}, "shares_at_the_fermi_level_percent": {"Sb 5p": 59, "Co 3d": 15, "S 3p": 13, "Sb 5s": 8, "the rest": 5}, "states_at_the_fermi_level_per_eV_per_atom_of_its_element": {"Co 3d": 0.092, "Sb 5s": 0.05, "Sb 5p": 0.37, "S 3p": 0.042}}, "structure": {"cell": {"a": 3.364, "c": 23.197}, "sites": [["Co", "3a", 0, 0, 0], ["Sb", "3b", 0, 0, 0.5], ["S", "6c", 0, 0, 0.3825]], "relaxed_in": "r²SCAN", "starting_structure": "a calculated one from the Alexandria database"}, "ground_state": {"method": "r²SCAN", "program": "our DFT code", "energy_above_hull_meV_per_atom": 56, "magnetic_order": "none"}, "notes_on_the_results": {"notes": ["Part of Sb 5p lies far down, among the s bands, which pull its lower mark down to −9.1 eV, so that isn't given as a value.", "Within 1.5 eV of the Fermi level the density of states, per eV and atom and averaged over about 0.1 eV, is highest (1.43) at the lower end of that range. Within 1.5 eV of the Fermi level it is lowest (0.16) at the Fermi level."]}, "run_times": {"this_property": ["Our DFT code, r²SCAN single point with density of states (4 atoms, 12×12×12 k-mesh, 23×23×23 k-mesh for the density of states): 12 s on 16 vCPUs (AMD EPYC)."]}}